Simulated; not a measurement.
{"formula": "FeGe(OH)6", "space_group": "P-1", "property": "relaxed structure and ground state", "method": {"name": "r²SCAN+rVV10", "program": "dft", "in_general": "The crystal is relaxed with density functional theory in a plane-wave PAW code, using r²SCAN+rVV10, with spin. That is r²SCAN, a meta-GGA functional, with the nonlocal rVV10 term for dispersion forces. DFT starts from a learned potential's guess (PET-MAD or PET-OMat) where that lies near the starting structure, and from the starting structure too where the guess goes far. A few collinear magnetic orders are tried wherever a moment survives, and the relaxation keeps the starting symmetry unless such an order lowers it. All this is at 0 K, for perfectly ordered crystals, without zero-point energy, spin–orbit coupling or a Hubbard U.", "caveats": ["The real crystal is in P4₂/n, with its H disordered. This is an ordered model of it."]}, "values": {"volume_Å3_per_atom": 7.42, "density_g_per_cm3": 3.68, "formation_energy_eV_per_atom": -1.304, "cohesive_energy_eV_per_atom": 4.17, "band_gap_eV": 1.11, "least_direct_gap_eV": 1.17, "magnetic_order": "ferrimagnetic", "net_spin_moment_μB_per_formula_unit": 2.0, "largest_atomic_spin_moment_μB": 3.47}, "structure": {"cell": {"a": 7.396, "b": 7.488, "c": 7.506, "alpha": 90.15, "beta": 90.35, "gamma": 90.14}, "sites": [["Fe", "1a", 0, 0, 0], ["Fe", "1e", 0.5, 0.5, 0], ["Fe", "1f", 0.5, 0, 0.5], ["Fe", "1g", 0, 0.5, 0.5], ["Ge", "1b", 0, 0, 0.5], ["Ge", "1c", 0, 0.5, 0], ["Ge", "1d", 0.5, 0, 0], ["Ge", "1h", 0.5, 0.5, 0.5], ["O", "2i", 0.0573, 0.4258, 0.7674], ["O", "2i", 0.0732, 0.0738, 0.7309], ["O", "2i", 0.0835, 0.7344, 0.938], ["O", "2i", 0.0866, 0.7665, 0.5528], ["O", "2i", 0.2332, 0.0647, 0.4183], ["O", "2i", 0.2361, 0.4355, 0.0765], ["O", "2i", 0.2644, 0.0818, 0.0593], ["O", "2i", 0.2667, 0.4213, 0.4295], ["O", "2i", 0.4127, 0.555, 0.7327], ["O", "2i", 0.418, 0.9417, 0.7651], ["O", "2i", 0.4296, 0.7686, 0.0722], ["O", "2i", 0.4372, 0.733, 0.4292], ["H", "2i", 0.065, 0.2933, 0.7591], ["H", "2i", 0.0943, 0.7386, 0.8077], ["H", "2i", 0.2, 0.0347, 0.7417], ["H", "2i", 0.2119, 0.7611, 0.5096], ["H", "2i", 0.2388, 0.0586, 0.2869], ["H", "2i", 0.2403, 0.4393, 0.2088], ["H", "2i", 0.2602, 0.2146, 0.057], ["H", "2i", 0.262, 0.2899, 0.4369], ["H", "2i", 0.288, 0.5106, 0.736], ["H", "2i", 0.3008, 0.7579, 0.0369], ["H", "2i", 0.4056, 0.8112, 0.7603], ["H", "2i", 0.4337, 0.7377, 0.2981]], "relaxed_in": "r²SCAN+rVV10", "starting_structure": "one from the Crystallography Open Database (Ross et al., American Mineralogist, 1988), to which we added H by geometry", "before_relaxation": {"space_group": "P1", "cell": {"a": 7.488, "b": 7.594, "c": 7.594, "alpha": 90, "beta": 90, "gamma": 90}, "sites": [["Fe", "1a", 0, 0, 0], ["Fe", "1a", 0, 0.5, 0.5], ["Fe", "1a", 0.5, 0, 0.5], ["Fe", "1a", 0.5, 0.5, 0], ["Ge", "1a", 0, 0, 0.5], ["Ge", "1a", 0, 0.5, 0], ["Ge", "1a", 0.5, 0, 0], ["Ge", "1a", 0.5, 0.5, 0.5], ["O", "1a", 0.065, 0.073, 0.268], ["O", "1a", 0.065, 0.427, 0.232], ["O", "1a", 0.083, 0.733, 0.057], ["O", "1a", 0.083, 0.767, 0.443], ["O", "1a", 0.233, 0.063, 0.579], ["O", "1a", 0.233, 0.437, 0.921], ["O", "1a", 0.267, 0.079, 0.937], ["O", "1a", 0.267, 0.421, 0.563], ["O", "1a", 0.417, 0.557, 0.267], ["O", "1a", 0.417, 0.943, 0.233], ["O", "1a", 0.435, 0.732, 0.573], ["O", "1a", 0.435, 0.768, 0.927], ["O", "1a", 0.565, 0.232, 0.073], ["O", "1a", 0.565, 0.268, 0.427], ["O", "1a", 0.583, 0.057, 0.767], ["O", "1a", 0.583, 0.443, 0.733], ["O", "1a", 0.733, 0.579, 0.437], ["O", "1a", 0.733, 0.921, 0.063], ["O", "1a", 0.767, 0.563, 0.079], ["O", "1a", 0.767, 0.937, 0.421], ["O", "1a", 0.917, 0.233, 0.557], ["O", "1a", 0.917, 0.267, 0.943], ["O", "1a", 0.935, 0.573, 0.768], ["O", "1a", 0.935, 0.927, 0.732], ["H", "1a", 0.0227, 0.1965, 0.2717], ["H", "1a", 0.098, 0.7688, 0.3135], ["H", "1a", 0.1963, 0.4359, 0.2196], ["H", "1a", 0.2124, 0.7271, 0.0308], ["H", "1a", 0.216, 0.0491, 0.7075], ["H", "1a", 0.2178, 0.462, 0.7939], ["H", "1a", 0.2824, 0.2997, 0.5176], ["H", "1a", 0.2879, 0.2068, 0.9522], ["H", "1a", 0.2896, 0.9767, 0.2244], ["H", "1a", 0.303, 0.7289, 0.5668], ["H", "1a", 0.4159, 0.6869, 0.2785], ["H", "1a", 0.4747, 0.7769, 0.803], ["H", "1a", 0.5237, 0.2194, 0.1962], ["H", "1a", 0.5886, 0.3134, 0.7201], ["H", "1a", 0.6963, 0.2832, 0.4233], ["H", "1a", 0.7091, 0.021, 0.7825], ["H", "1a", 0.7216, 0.7069, 0.4594], ["H", "1a", 0.726, 0.7974, 0.0222], ["H", "1a", 0.7762, 0.9521, 0.2918], ["H", "1a", 0.7836, 0.5463, 0.2072], ["H", "1a", 0.7914, 0.2798, 0.9815], ["H", "1a", 0.8034, 0.5682, 0.7798], ["H", "1a", 0.9015, 0.2142, 0.6851], ["H", "1a", 0.9726, 0.8023, 0.7243]]}}, "notes_on_the_results": {"notes": ["Relaxed FeGe(OH)₆: space group P-1, 56 atoms in the primitive cell, 7.42 Å³ per atom, 3.68 g/cm³", "The crystal began in space group P1 with 56 atoms in the primitive cell, and ended within 0.03 Å of this higher symmetry.", "Neighbours: Fe1, Fe2, Fe3 and Fe4 have 6 O at 2.09 to 2.17 Å [FeO₆ octahedron, angles 83 to 97°]. Ge1, Ge2, Ge3 and Ge4 have 6 O at 1.88 to 1.92 Å [GeO₆ octahedron]. O1, O2, O3, O4, O5, O6, O7, O8, O9, O10, O11 and O12 have 1 H at 0.98 to 1.00 Å, 1 Ge at 1.88 to 1.92 Å and 1 Fe at 2.09 to 2.17 Å (Ge–O–Fe 134 to 139°). H1, H5, H6, H7, H8 and H12 have 1 O at 0.98 to 1.00 Å, and face 1 O at 1.66 to 1.73 Å (O–H···O 171 to 176°). H2, H3, H4, H9, H10 and H11 have 1 O at 0.98 to 0.99 Å, and face 1 O at 1.77 to 1.93 Å (O–H···O 171 to 176°). The shortest Fe–Ge distance is 3.70 Å.", "DFT ends in this structure both from the starting structure and from a learned potential's guess.", "Formation energy: −1.304 eV per atom, from ferromagnetic bcc Fe (space group Im-3m), Ge (space group Fd-3m), O₂ molecules and H₂ molecules.", "Magnetism: undecided, since the lowest states are too close to rank with confidence. One has opposed spins and no net moment, and the results here are for another, which is ferrimagnetic, with a net moment of 2.00 μB per formula unit (μ₀M = 0.224 T). Spins are opposed in all of the Fe1–Fe3 pairs at 5.25 Å and in none of the Fe2–Fe4 pairs at 5.25 Å. The moments within atomic spheres, whose radii are about 0.4 of each atom's shortest bond and so grow with it, are Fe4 3.47, Fe1 −3.44, Fe2 3.45, Fe3 3.46 μB.", "This is the lowest state found from 34 collinear starts. On the structure relaxed from parallel spins, rougher runs with fewer k-points give the states these energies in meV per Fe, by the share of pairs that are opposed: this order (none of Fe2–Fe4 at 5.25 Å, all of Fe1–Fe3 at 5.25 Å, none of Fe3–Fe4 at 5.25 Å and none at 5.27 Å), −0.4; all of Fe2–Fe4 at 5.25 Å, none of Fe1–Fe3 at 5.25 Å, none of Fe3–Fe4 at 5.25 Å and all at 5.27 Å, −0.3; half of Fe2–Fe4 at 5.25 Å, half of Fe1–Fe3 at 5.25 Å, none of Fe3–Fe4 at 5.25 Å and none at 5.27 Å, −0.3; parallel, 0. With each relaxed and with the full k-points, this state lies 0.5 meV per Fe below parallel spins. In the rougher runs, an opposed order at +0.4 meV per Fe has a gap in r²SCAN+rVV10 that is 0.16 eV wider than parallel spins'. The list leaves out further states, from −0.2 up.", "Band gap (r²SCAN+rVV10): 1.11 eV, from the top of the valence bands at the zone-boundary point k = (0, 0.5, 0) in the minority spin to the bottom of the conduction bands at the zone-boundary point k = (0, 0.5, 0) in the other. The least direct gap within one spin is 1.17 eV, at Γ. Here k is in the reciprocal axes of the conventional cell."]}, "run_times": {"this_calculation": ["The learned potential PET-OMat, first guess at the structure, which DFT may not use (56 atoms): 25 s on 4 vCPUs (AMD EPYC).", "r²SCAN+rVV10 single point, 42 runs: from 10 s (56 atoms, 36 k-points, light settings) to 6.1 min (112 atoms, 60 k-points, spin-polarised) on 16 vCPUs, summing to 50 min.", "r²SCAN+rVV10 relaxation, 9 runs (spin-polarised): from 62 s (56 atoms, 3×3×3 k-mesh, 7 steps) to 9.0 min (112 atoms, 60 k-points, 2 steps) on 16 vCPUs, summing to 38 min.", "r²SCAN+rVV10 single point with band energies, 2 runs (56 atoms, 120 k-points, spin-polarised): 2.0 min (bands at 22 k-points) and 2.4 min (bands at 71 k-points) on 16 vCPUs.", "Together these used 25 vCPU-hours."]}}